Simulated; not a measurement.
{"series": "Capture at the levels of Fe_i in wurtzite GaN", "what_changes": "the charge", "about": "These values are gathered from the members' own records, and the series may have further members that aren't given here. A pair of members is compared in the methods that have both. The methods disagree on it if two put it in opposite orders, each by more than any stated margin, and it's otherwise too close to tell if one is within that margin. Signs are counted likewise. A percentage is null where the mean size is within the margin. Agreement between methods doesn't show that they're right.", "quantities": [{"quantity": "the level above the valence band, in eV", "methods_and_checks": ["DFT, in supercells of 120 to 224 sites, with the screened hybrid HSE06, r²SCAN with 1/ε∞ of exact exchange (DD-r²SCAN), the middle-range hybrid HISS and plain r²SCAN. Each has its own band edges and its own curves, along the line between the two charges' minima. A small v is a vacancy. HSE06's levels passed their lab check, missing 55 measured ones, mostly in Si, Ge and GaN, by 0.13 eV on average (10% of the gap), while HISS's and r²SCAN's failed it. HSE06's differences within a host missed by 0.14 eV, nearly their own mean size, its only three in oxides were about 0.4 eV too shallow, and no gate oxide or silicon nitride was checked."], "members": [{"member": "(+3/+2)", "note": "It's outside the gap in r²SCAN.", "HSE06": 0.16, "DD-r²SCAN": 0.45, "HISS": 0.18, "r²SCAN": -0.1}, {"member": "(+2/+1)", "HSE06": 1.81, "DD-r²SCAN": 2.03, "HISS": 2.14}], "agreement": {"margin": 0.03, "all methods": {"on_each_pair's_order": {"disagree": 0}}, "DD-r²SCAN against HSE06": {"on_each_member's_sign": {"disagree": 0}, "on_each_pair's_order": {"disagree": 0}, "mean_difference": 0.255, "mean_absolute_difference_as_percent_of_the_mean_size": 25.9, "mean_absolute_difference_in_changes_between_members_as_percent_of_their_mean_size": 4.2}, "HISS against HSE06": {"on_each_member's_sign": {"disagree": 0}, "on_each_pair's_order": {"disagree": 0}, "mean_difference": 0.175, "mean_absolute_difference_as_percent_of_the_mean_size": 17.8, "mean_absolute_difference_in_changes_between_members_as_percent_of_their_mean_size": 18.8}}}, {"quantity": "the mean of the two charges' relaxation energies, in eV", "methods_and_checks": ["DFT, in supercells of 120 to 224 sites, with the screened hybrid HSE06, r²SCAN with 1/ε∞ of exact exchange (DD-r²SCAN), the middle-range hybrid HISS and plain r²SCAN. Each has its own band edges and its own curves, along the line between the two charges' minima. A small v is a vacancy. These missed their lab check: 20 in HSE06, mostly in GaN, were too large by 0.17 eV on average (53% of their mean), as an offset and not a factor, though changes within a host were good to 28%."], "members": [{"member": "(+3/+2)", "HSE06": 0.52, "DD-r²SCAN": 0.55, "HISS": 0.56, "r²SCAN": 0.52}, {"member": "(+2/+1)", "HSE06": 0.66, "HISS": 0.72}]}, {"quantity": "the classical barrier to capturing a hole, in eV, where the level is in the gap and the curves give one under 2.5", "methods_and_checks": ["DFT, in supercells of 120 to 224 sites, with the screened hybrid HSE06, r²SCAN with 1/ε∞ of exact exchange (DD-r²SCAN), the middle-range hybrid HISS and plain r²SCAN. Each has its own band edges and its own curves, along the line between the two charges' minima. A small v is a vacancy. These missed their lab check: half of 16 in HSE06 were 0.12 to 2.3 eV where the measured activation energy is under 0.09, so a high one doesn't show that the real capture is slow."], "members": [{"member": "(+3/+2)", "HSE06": 0.06, "DD-r²SCAN": 0.01, "HISS": 0.07}, {"member": "(+2/+1)", "note": "HSE06's, DD-r²SCAN's and HISS's rest on an extended curve."}]}]}